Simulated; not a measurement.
{"step": "NH2N* → NHN* + H*", "face": "Rh(100)", "about": "Part of a network of reactions for the thermal atomic layer deposition of Rh on itself. The slab was cut from the crystal at rev-vdW-DF2's lattice (a = 3.811 Å), and is 7.6 Å thick, with its lowest 60% of atoms held. In rev-vdW-DF2 its surface energy is 14% above that of the lowest face that was tried, (111). In rev-vdW-DF2's tests of this slab with Cl, CO and an adatom, a finer k-mesh than the energies' moved an energy of adsorption by up to 0.01 eV (0.6%), a wider cell (where the site was the same) by 0.007 eV (0.4%), and more held layers by 0.02 eV (1.1%), where the percentages are of those energies' mean size.", "method": "Plane-wave PAW DFT in our DFT code. rev-vdW-DF2 made the structures and vibrations, from starts that learned potentials proposed, and r²SCAN+rVV10, optB88-vdW and RPBE are single points on those structures. optB88-vdW is close kin to rev-vdW-DF2, so their agreement shows little, and RPBE has no dispersion, so it binds large fragments too weakly. A star marks what is adsorbed. Each fragment is alone in its cell on a clean face, where a film that grows is crowded and rough. Energies are electronic, with no zero-point energy unless they say so. The slab is Rh80, with its lowest 48 atoms held, in a cell of 1.16 nm² by 25 Å, with a dipole correction. Its k-mesh is 2×2 shifted for structures and 3×3 for energies, which are extrapolated from a Gaussian smearing of 0.2 eV. Each energy had a search for lower electronic states. rev-vdW-DF2's also tested for a magnet, and the other methods have spin only where it found one. Wavenumbers are with the slab held still, so by the reduced mass the stretch of a bond to one of its atoms is too low, by up to about half where that atom is much the lighter. Reactants and products are each at their lowest found, and apart, from runs that aren't among those timed here. Atoms count as bonded within 1.22 times the sum of their covalent radii plus 0.1 Å, and hollows of different stacking aren't told apart.", "search": "The learned potential PET-MAD began 18 scans and 40 guesses with the bonds half made, and refined the lowest, which it also tried at 24 other places. Another learned potential climbed from 32 copies of the lowest tops. DFT tried 3 of the lowest paths, and a lower one may exist. Moves between sites and conformers are taken to be faster than the step. One calculator jumped between all these structures, which is the likely cause of any warning on its trajectory's energy.", "known_errors": ["Against 15 barriers of small molecules on Ru, Rh, Ir and NiAl, derived from measurements (three are those of functionals that match molecular beams, one of them RPBE), the mean absolute error was 0.41 eV (46% of the mean size) in rev-vdW-DF2, 0.50 (55%) in r²SCAN+rVV10, 0.35 (39%) in optB88-vdW and 0.16 (18%) in RPBE. On average rev-vdW-DF2 put the 7 from the gas 0.56 eV (77%) too low, the 5 splittings on the surface 0.29 eV (31%) too low and the 3 recombinations 0.28 eV (22%) too high. In rev-vdW-DF2, 29 differences between them of over 0.2 eV (0.87 on average) were 58% off, and 86% had the right sign. So rev-vdW-DF2 missed our pass mark (0.2 eV and 25%, with differences under 50% off and 85% right in sign). RPBE met it. Trends between faces are barely tested. No measured case had a halogen, a precursor or a large ligand, or was on Mo or a silicide.", "A random 162 steps were searched again on PET-MAD alone, about three times as hard and from another seed. In rev-vdW-DF2 its top was over 0.1 eV lower (about 14% of a typical barrier) in 24, and that much higher in 11. Only 10 of the lower ones were converged saddles that lead to the products, and those were at most 0.5 eV lower.", "As a test of the program alone, VASP made r²SCAN+rVV10 single points on the same structures for 1099 steps of smaller fragments without spin. Its barriers differed from our DFT code's by a mean 0.004 eV (0.6% of their mean size), and by at most 0.03."], "outcome": "The top is a saddle that was converged on DFT's forces, with a negative curvature along its mode. DFT relaxations from its two sides gave the structures before and after it. Those could stop at 0.05 eV/Å, so either may be a shelf and no true minimum.", "top_above_the_reactants_eV": {"rev-vdW-DF2": 0.72, "r²SCAN+rVV10": 0.71, "optB88-vdW": 0.76, "RPBE": 0.86, "range": "0.15 eV, 20% of their mean size (0.05 eV without RPBE)"}, "reaction_energy_eV": {"rev-vdW-DF2": -0.65, "r²SCAN+rVV10": -0.75, "optB88-vdW": -0.62, "RPBE": -0.5, "range": "0.25 eV, 40% of their mean size (0.13 eV without RPBE)", "signs": "agree"}, "rates": {"about": "By transition-state theory, at kT/h over the highest in free energy of the top and the two sides, with no tunnelling, diffusion or count of equivalent paths. Where two fragments meet, a constant is per site, and is to be multiplied by both coverages. The adsorbate's atoms vibrate harmonically on a rigid slab, with imaginary modes and those under 50 cm⁻¹ raised to that, which understates the entropy of what is loosely bound.", "°C": [200, 300, 400], "forward": {"rev-vdW-DF2_zero_point_change_to_the_top_eV": -0.13, "rev-vdW-DF2_prefactor_over_the_top_at_300_°C_per_s": "4.7e+11", "log10_rate_constant_per_s": {"rev-vdW-DF2": [5.4, 6.5, 7.3], "r²SCAN+rVV10": [5.6, 6.6, 7.4], "optB88-vdW": [5.0, 6.2, 7.0], "RPBE": [3.9, 5.3, 6.2], "range": [1.7, 1.3, 1.2], "range_without_RPBE": [0.6, 0.4, 0.4]}}, "backward": {"rev-vdW-DF2_zero_point_change_to_the_top_eV": -0.01, "rev-vdW-DF2_prefactor_over_the_top_at_300_°C_per_s": "7.9e+12", "log10_rate_constant_per_s": {"rev-vdW-DF2": [-1.6, 1.0, 2.8], "r²SCAN+rVV10": [-2.6, 0.2, 2.1], "optB88-vdW": [-1.7, 0.9, 2.7], "RPBE": [-1.6, 1.0, 2.8], "range": [1.0, 0.8, 0.7], "range_without_RPBE": [1.0, 0.8, 0.7]}}}, "in_rev-vdW-DF2": {"apart": {"NH2N*": "N to 4 Rh", "H*": "H to 2 Rh", "NHN*": "N to 2 Rh (×2)"}, "along_the_path": {"before": {"eV_against_the_top_on_the_structures_mesh": -0.53, "parting_N2–H3_Å": 1.03, "bonded": "N to 2 Rh; N to 1 Rh"}, "top": {"eV_against_the_top_on_the_structures_mesh": 0.0, "parting_N2–H3_Å": 1.38, "bonded": "N to 2 Rh (×2); H to 1 Rh"}, "after": {"eV_against_the_top_on_the_structures_mesh": -1.3, "parting_N2–H3_Å": 3.35, "bonded": "N to 2 Rh (×2); H to 2 Rh"}}, "at_the_top": {"bonds_to_the_slab_Å": {"N1–Rh(s)": [1.96, 1.97], "N2–Rh(s)": [2.13, 2.23], "H3–Rh(s)": [1.67]}, "own_bonds_Å": {"N1–N2": 1.39, "N2–H4": 1.03}, "bader_charge_e": -0.49, "bader_charges_e": {"N1": -0.45, "N2": -0.59, "H3": 0.15, "H4": 0.41}, "work_function_eV": {"clean": 5.37, "with_it": 4.97}, "d_band_centre_of_the_bonded_atoms_when_clean_eV": -1.69, "largest_move_of_a_slab_atom_Å": 0.13, "wavenumbers_cm-1": "1099i 261 285 397 440 450 675 771 948 1207 1715 3279", "structure_Å": "N1 0.00 0.00 1.39; N2 -1.38 0.06 1.54; H3 -1.94 -1.19 1.71; H4 -1.64 0.40 2.48; Rh(s) 0.59 1.39 0.13; Rh(s) 0.59 -1.37 0.12; Rh(s) -2.13 1.39 0.06; Rh(s) -2.17 -1.42 0.07"}}, "run_times": ["a search for a fragment's poses with the learned potential PET-MAD (84 atoms): 159 s on 16 vCPUs (AMD EPYC).", "a search for a step's saddles with the learned potential PET-MAD (84 atoms): 1,018 s on 16 vCPUs (AMD EPYC).", "rev-vdW-DF2 search for a saddle and its ends in our DFT code, with the learned potential PET-MAD choosing the steps (84 atoms): 3,916 s on 16 vCPUs (Intel Xeon).", "rev-vdW-DF2 relaxation of a slab in our DFT code (80 atoms): 67 s on 16 vCPUs (Intel Xeon).", "rev-vdW-DF2 single point on a slab in our DFT code, with a search for lower electronic states, 3 runs (80 to 84 atoms): 36 to 509 s each on 16 vCPUs (AMD EPYC, Intel Xeon).", "r²SCAN+rVV10 single point on a slab in our DFT code, with a search for lower electronic states, 2 runs (80 to 84 atoms): 157 to 602 s each on 16 vCPUs (AMD EPYC, Intel Xeon).", "optB88-vdW single point on a slab in our DFT code, with a search for lower electronic states, 2 runs (80 to 84 atoms): 113 to 129 s each on 16 vCPUs (Intel Xeon).", "RPBE single point on a slab in our DFT code, with a search for lower electronic states, 2 runs (80 to 84 atoms): 40 to 153 s each on 16 vCPUs (AMD EPYC, Intel Xeon).", "searches for saddles and their ends with a learned potential, and not DFT (84 atoms): 12 s on one shared H100.", "rev-vdW-DF2 force constants of an adsorbate by finite differences in our DFT code (84 atoms): 851 s on 16 vCPUs (Intel Xeon)."]}